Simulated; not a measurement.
{"formula": "NiSb3", "space_group": "Im-3", "property": "phonon-limited electrical resistivity", "method": {"name": "Harmonic phonons and their coupling to the electrons by linear response in PBEsol, with spin–orbit coupling, and then the Boltzmann equation, whose result our own script scales to the converged plasma energy", "program": "dft", "known_error": "In our tests on 16 heavy metals it gave 0.6 to 1.3 times the measured resistivities, and typically 0.85 times."}, "notes": ["The mesh of phonons stands for a supercell 16 Å wide. The electrons' smearing of 0.4 eV, with which the phonons were calculated, can hide a weak charge-density wave. For the sums over the Fermi surface, the phonons and their coupling were interpolated onto a much denser mesh.", "The wire is a square one along an edge of the cubic cell, whose walls scatter every electron diffusely. Wires in other directions may differ: in our two tests on cubic metals, they gave up to 7% more in NiAl, and about twice as much in ReO₃.", "The mean free path isn't scaled to the converged plasma energy, and its convergence with the mesh for the Fermi surface wasn't checked. With an eighth of the points on the mesh for the Fermi surface, the resistivity comes out within 1%, and the wire's differs by under 1%. The full mesh's density of states is within 3% of the converged one. The phonons' own mesh wasn't refined.", "Spin fluctuations are left out, and if they are strong here they would add to the resistivity.", "In our tests on 19 superconductors, which were without spin–orbit coupling, λ in PBEsol missed the value inferred from experiment by a factor of 1.4 on average.", "It's in PBEsol since we don't run r²SCAN's linear response with spin–orbit coupling."], "caution": "Some of these results are doubtful; see the notes after them.", "structure": {"cell": {"a": 9.187}, "sites": [["Ni", "8c", 0.25, 0.25, 0.25], ["Sb", "24g", 0, 0.1585, 0.3373]], "relaxed_in": "r²SCAN", "starting_structure": "a calculated one from the Materials Project"}, "values": {"resistivity_300K_microohm_cm": 40, "resistivity_rise_300K_percent_per_K": 0.35, "resistivity_77K_microohm_cm": 7.6, "resistivity_of_8nm_wire_along_best_of_three_axes_300K_microohm_cm": 56, "current_weighted_mean_free_path_300K_nm": 5.0, "drude_lifetime_300K_fs": 9.2, "electronic_thermal_conductivity_by_wiedemann_franz_300K_W_per_m_K": 18, "plasma_energy_eV": 3.6, "root_mean_square_fermi_speed_1e6_m_per_s": 0.44, "states_of_both_spins_at_fermi_level_per_eV_per_atom": 0.62, "electron_phonon_coupling_lambda": 0.44, "transport_electron_phonon_coupling": 0.44, "phonon_energy_below_which_half_of_the_transport_coupling_lies_meV": 12, "phonon_energy_below_which_half_of_the_resistivity_at_77K_lies_meV": 10}, "ground_state": {"method": "r²SCAN", "program": "dft", "energy_above_hull_meV_per_atom": 15, "magnetic_order": "none"}, "notes_on_the_results": {"notes": ["The values aren't for the structure given, but for the one to which it relaxes again in PBEsol without spin–orbit coupling, where its volume is 2.5% smaller.", "In μΩ cm, the resistivity is 1207 times the transport coupling, λ_tr, over the square of the plasma energy in eV, times 0.97 for how fully 300 K excites the phonons, and times 1.02 for the rest: the current favours the states that scatter least, and the bands change within kT of the Fermi level. The rise with temperature and the value at 77 K are by Ziman's formula, which at 77 K lay 10 to 80% above the full Boltzmann equation in our tests."]}, "run_times": {"this_property": ["PBEsol single point, 2 runs (16 atoms): 6 s (3×3×3 k-mesh) and 13 s (256 k-points) on 4 vCPUs (Intel Xeon).", "PBEsol relaxation (16 atoms, 5×5×5 k-mesh, 4 steps): 20 s on 4 vCPUs (Intel Xeon Platinum 8488C).", "PBEsol+SOC DFPT electron–phonon coupling with its ground state, Boltzmann resistivity and Eliashberg equations (16 atoms, 4×4×4 k-mesh, 2×2×2 q-mesh, 12×12×12 fine k- and q-mesh): 42 min on 60 vCPUs (Intel Xeon).", "Together these used 42 vCPU-hours."]}}